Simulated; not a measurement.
{"formula": "TiIr", "space_group": "Pm-3m", "property": "surface energy and work function", "of": {"face": "(1 1 1)", "termination": "half a plane of Ir, with Ti at 0.90 Å beneath it as cut"}, "method": {"name": "r²SCAN on a slab", "program": "dft", "known_error": "In our r²SCAN tests, work functions were 0.2 eV too low on average and up to 0.7 (37 faces of 16 crystals), and five elements' mean surface energies within 21% of measurement; compounds' are untested."}, "notes": ["The surface stress is rough: in our test on one face of a metal, it went from 0.8 to 1.9 N/m with the mesh and the thickness.", "The moments are sizes, for each element's outermost atoms, however deep those lie. Each is within a sphere whose radius is about 0.4 of its atom's shortest bond, so a change in that bond at the face changes the value by that alone.", "The cut leaves half of one plane on each side, and a face that ends in a whole plane can have very different values.", "The cut breaks 35.9 Ti–Ir (2.69 Å), 18.0 Ir–Ir (3.11 Å) and 18.0 Ti–Ti (3.11 Å) bonds per nm², for the two new faces together.", "The slab is bare and stoichiometric. A learned potential (PET-OMat) chose its cut and starting positions, from which r²SCAN relaxed it, with its middle held. A reconstruction may have been missed, and no other thickness was tried.", "The values leave out spin–orbit coupling.", "The remaining notes are on the crystal's structure and ground state.", "A real form can lie above another if it is made at high pressure or temperature. DFT can also misrank two forms, as r²SCAN puts rutile above anatase, and hcp Co above bcc.", "The magnetic orders were compared without spin–orbit coupling, which is strong on Ir, and can change which is lowest."], "caution": "Some of these results are doubtful; see the notes after them.", "structure": {"cell": {"a": 3.106}, "sites": [["Ti", "1a", 0, 0, 0], ["Ir", "1b", 0.5, 0.5, 0.5]], "relaxed_in": "r²SCAN", "starting_structure": "a calculated one from the Materials Project", "slab": {"atoms": 28, "thickness_A": 12.6, "surface_cell": {"a": 4.39, "b": 7.61, "gamma": 90.0}}}, "values": {"surface_energy_J_per_m2": 1.81, "work_function_eV": 4.18, "tensile_surface_stress_averaged_over_directions_N_per_m": 1.7, "outer_atoms_move_out_from_slab_middle_A": {"Ir": -0.34}, "moment_within_spheres_of_topmost_atoms_μB": {"Ir": 0.0}, "their_moment_within_spheres_in_the_crystal_μB": {"Ir": 0.46}}, "ground_state": {"method": "r²SCAN", "program": "dft", "energy_above_hull_meV_per_atom": 112, "magnetic_order": "ferromagnetic"}, "notes_on_the_results": {"notes": ["The slab loses the crystal's weak moments, of up to 0.46 μB, so its energy is counted from the crystal without them. A run can lose moments even where they would lower its energy, so a slab with moments may be lower.", "The crystal itself has a stress across the face that comes to 0.4 N/m, so the surface stress may be off by about as much.", "Another cut of this face gives 1.97 J/m², as the mean of its two sides.", "Another cut of this face gives 1.67 J/m².", "The remaining notes are on the crystal's structure and ground state.", "The crystal lies 112 meV per atom above another structure of this formula, one from OQMD in space group Cmmm.", "DFT often gives a metal weak moments that the real one lacks, so this one's may not be real."]}, "run_times": {"this_property": ["The learned potential PET-OMat, first guess at the structure, which DFT may not use (2 atoms): 8 s on 4 vCPUs (AMD EPYC).", "The learned potential PET-OMat, screening and relaxations of candidate slabs, 3 runs (at most 96 atoms): from 24 s (1 face) to 66 s (7 faces) on 16 vCPUs (AMD EPYC), summing to 2.0 min.", "r²SCAN relaxation in a fixed cell, 11 runs (spin-polarised, cell with vacuum): from 31 s (14 atoms, 108 k-points, 5 steps) to 3.8 min (28 atoms, 45 k-points, 9 steps) on 16 vCPUs, summing to 14 min.", "r²SCAN single point, 6 runs (cell with vacuum): from 34 s (14 atoms, 169 k-points, spin-polarised) to 61 s (20 atoms, 169 k-points, spin-polarised) on 16 vCPUs, summing to 4.7 min.", "r²SCAN single point, 5 runs: from 23 s (4 atoms, 3,549 k-points, spin-polarised) to 2.9 min (4 atoms, 3,848 k-points, spin-polarised) on 4 vCPUs, summing to 6.3 min.", "Together these used 6.1 vCPU-hours.", "These runs were for 6 cuts of its faces together."]}}